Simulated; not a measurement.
{"subject": "Diffusion of In along the Σ13 (431)[-111] symmetric tilt boundary of Cu (fcc)", "series": ["Solutes and the host's own atoms diffusing along the Σ13 (431)[-111] symmetric tilt boundary of Cu (fcc), in which the moving element changes", "Diffusion of In along grain boundaries of Cu (fcc), in which the boundary changes", "Diffusion of In along the Σ13 (431)[-111] symmetric tilt boundary of metals, in which the host changes"], "method": "Plane-wave PAW r²SCAN, at a cutoff of 450 eV, with no spin–orbit coupling, zero-point energy, tunnelling or entropy. The periodic cell has 204 sites and one defect, 9.8 Å from its images. Its size is fixed, as are the atoms at its second boundary, 12.2 Å away. The perfect crystal's cell has 108 sites, and meshes that are about as dense. A learned potential proposed the defect's forms and the hops between them, some of several atoms at once, within about 4.5 Å of the boundary. An optimiser of ours then relaxed on r²SCAN's forces the forms that might be lowest, and the forms and saddles of the lowest routes, aiming at 0.03 eV/Å, on 4 k-points and with a Gaussian smearing of 0.25 eV. Those runs had no spin. It passed by those of the host's hops that the potential, corrected by the case's DFT results, put about 0.3 eV or more under their route's top. Hops in which atoms pass from site to site in a ring round the cell were left out. Each relaxed hop was traced from end to end, in steps that move no atom by more than about 1 Å, so a short one may have no points but its ends and its top. No frequencies were calculated. Each energy is a single point on 25 k-points, with a search for lower electronic states, extrapolated from a smearing of 0.15 eV. There the program solves a few k-points and interpolates to the rest, and the search's trials take a coarser mesh. The other methods are such single points on r²SCAN's deciding structures, on 25 k-points, scaled to their own volume of Cu: PBEsol (360 eV, lengths × 0.9964) and RPBE (360 eV, lengths × 1.0269). Lengths, charges and moments are r²SCAN's. A route is a chain of hops that carries In on without end, at least partly along the named direction, and its migration barrier is its highest point over that defect's lowest form. A guest and its vacancy or extra atom travel together, within about half the cell's width, so routes on which they part are left out. Each activation energy counts from the lowest state in its own cell, so where the boundary binds the mover it can have a higher one than the crystal and still carry more. An activation energy adds the cost of forming that defect from the lowest state of In in the same cell, with the host's atoms taken from or given to the perfect crystal.", "known_errors": "In random cases without a gap, a second search, twice as hard and on another potential, changed the easiest direction's value by 0.03 eV on average (2% of the mean value), and by over 0.1 eV in 4 of 32, and the other direction's by 0.02 eV on average (1% of the mean value), and by over 0.1 eV in 3 of 32. In tests, mostly of metals' grain boundaries, a new search in a cell of about twice the area changed the easiest direction's value by 0.15 eV on average (8% of the mean value), and by over 0.1 eV in 7 of 12, and the other direction's by 0.13 eV on average (6% of the mean value), and by over 0.1 eV in 3 of 11. One ordered boundary or interface at 0 K isn't a real one, which is more disordered and has many routes.", "lab_check": "This sort missed its lab check, of activation energies in metals. Differences between guests in one metal were off by 0.41 eV, or 148% of their measured size. Differences between metals' self-diffusion were off by 0.50 eV, or 54% of their measured size. Most guests' measurements are of the triple product, which includes segregation, and were compared with the route's top over the guest in the perfect crystal. The median of three of our higher-energy boundaries stood for a polycrystal. Each was taken in its easiest direction, though a real polycrystal needs the harder ones too.", "clean_boundary": {"method": "r²SCAN", "crystal": "fcc", "sigma": 13, "disorientation_deg": 27.8, "energy_J_m2": 0.94, "excess_volume_A": 0.28, "work_of_separation_J_m2": 2.81, "roomiest_hole_radius_A": 1.92, "roomiest_hole_radius_in_the_bulk_A": 1.79, "repeat_in_coincidence_cells": 1, "found_by": "A search of 692 trials on interatomic potentials, ranked by the learned PET-MAD, varied the grains' slide, the boundary's number of atoms and its repeat, at the crystal's composition. r²SCAN relaxed the lowest candidates, and this is the lowest of those that ended soundly, or the simplest that ties with it. Another form lies within 3% of its energy."}, "doubts": ["Some of these results are doubtful; see the notes after them."], "in_the_perfect_crystal": [{"defect": "In on a site", "searched": {"PET-MAD": {"starts": 5, "forms": 1}, "r²SCAN": {"forms": 1}}, "forms": [{"form": "A", "In": {"neighbours_A": {"Cu": [2.61, 2.61, 2.61, 2.61, 2.61, 2.62, 2.62, 2.62, 2.62, 2.62, 2.62, 2.62]}, "next_atom_beyond_those_A": 3.58, "Voronoi_volume_A3": 12.6, "from_the_nearest_Cu_site_A": 0.0, "Bader_charge_e": 0.42}, "over_the_lowest_form_eV": {"r²SCAN": 0.0}}], "lowest_form_over_the_lowest_state_of_In_here_eV": {"r²SCAN": 0.0, "PBEsol": 0.0, "RPBE": 0.0}}, {"defect": "In in place of Cu, with one Cu vacancy", "searched": {"PET-MAD": {"starts": 20, "forms": 5, "paths": 9}, "r²SCAN": {"forms": 2, "paths": 2, "further_tops_looked_at": 1}}, "forms": [{"form": "A", "In": {"neighbours_A": {"Cu": [2.56, 2.56, 2.56, 2.56, 2.61, 2.61, 2.69, 2.69, 2.69, 2.69, 2.76]}, "next_atom_beyond_those_A": 3.38, "Voronoi_volume_A3": 14.1, "from_the_nearest_Cu_site_A": 0.22, "Bader_charge_e": 0.43}, "emptiest_Cu_site_before_it_was_emptied": {"neighbours_A": {"Cu": [2.53, 2.53, 2.53, 2.53, 2.53, 2.53, 2.53, 2.53, 2.53, 2.53, 2.53, 2.53]}, "next_atom_beyond_those_A": 3.58, "Voronoi_volume_A3": 11.4}, "nearest_atom_to_that_site_now_A": 2.31, "In_to_that_A": 2.31, "over_the_lowest_form_eV": {"r²SCAN": 0.0}}, {"form": "B", "In": {"neighbours_A": {"Cu": [2.61, 2.61, 2.61, 2.61, 2.61, 2.62, 2.62, 2.62, 2.62, 2.62, 2.62, 2.62]}, "next_atom_beyond_those_A": 3.56, "Voronoi_volume_A3": 12.7, "from_the_nearest_Cu_site_A": 0.02, "Bader_charge_e": 0.42}, "emptiest_Cu_site_before_it_was_emptied": {"neighbours_A": {"Cu": [2.53, 2.53, 2.53, 2.53, 2.53, 2.53, 2.53, 2.53, 2.53, 2.53, 2.53, 2.53]}, "next_atom_beyond_those_A": 3.58, "Voronoi_volume_A3": 11.4}, "nearest_atom_to_that_site_now_A": 2.43, "In_to_that_A": 4.36, "over_the_lowest_form_eV": {"r²SCAN": 0.29}}], "lowest_form_over_the_lowest_state_of_In_here_eV": {"r²SCAN": 0.86, "PBEsol": 0.96, "RPBE": 0.75}, "main_hops": [{"hop": 1, "between_forms": ["A", "A"], "atoms_that_move_A": [["In", 2.09]], "In_at_the_top": {"neighbours_A": {"Cu": [2.46, 2.46, 2.46, 2.46, 2.78, 2.79, 2.79, 2.79]}, "next_atom_beyond_those_A": 3.32, "Voronoi_volume_A3": 15.6, "Bader_charge_e": 0.5}, "top_over_its_two_ends_eV": {"r²SCAN": [0.43, 0.43]}, "top_over_the_lowest_form_eV": {"r²SCAN": 0.43}}, {"hop": 2, "between_forms": ["A", "B"], "atoms_that_move_A": [["Cu", 2.42]], "Cu_at_the_top": {"neighbours_A": {"Cu": [2.34, 2.34, 2.34, 2.35]}, "next_atom_beyond_those_A": 2.74, "Voronoi_volume_A3": 14.5, "Bader_charge_e": 0.07}, "top_over_its_two_ends_eV": {"r²SCAN": [0.83, 0.54]}, "top_over_the_lowest_form_eV": {"r²SCAN": 0.83}}], "lowest_route_in_any_direction": {"hops_in_a_repeat": 7, "repeat_A": 2.53, "highest_hop": 2, "migration_barrier_eV": {"r²SCAN": 0.83, "PBEsol": 0.84, "RPBE": 0.71}}}, {"defect": "In as an interstitial, or on a site beside an interstitial Cu atom", "not_calculated": "The learned potential put this defect's forms, and any routes that it found, over 1 eV above another's."}], "at_the_boundary": [{"defect": "In on a site", "searched": {"PET-MAD": {"starts": 30, "forms": 14}, "r²SCAN": {"forms": 1}}, "forms": [{"form": "A", "In": {"height_A": 0.01, "neighbours_A": {"Cu": [2.61, 2.62, 2.66, 2.67, 2.7, 2.71, 2.71, 2.72, 2.73, 3.13, 3.14, 3.15, 3.15, 3.23, 3.24, 3.28]}, "next_atom_beyond_those_A": 4.04, "Voronoi_volume_A3": 15.0, "from_the_nearest_Cu_site_A": 0.05, "Bader_charge_e": 0.48}, "over_the_lowest_form_eV": {"r²SCAN": 0.0}}], "lowest_form_over_the_lowest_state_of_In_here_eV": {"r²SCAN": 0.0, "PBEsol": 0.0, "RPBE": 0.0}}, {"defect": "In in place of Cu, with one Cu vacancy", "searched": {"PET-MAD": {"starts": 292, "forms": 202, "paths": 411}, "r²SCAN": {"forms": 31, "paths": 25, "further_tops_looked_at": 14}}, "forms": [{"form": "A", "In": {"height_A": 0.01, "neighbours_A": {"Cu": [2.57, 2.64, 2.69, 2.69, 2.77, 2.78, 2.81, 2.82, 2.85, 2.85, 3.05, 3.05, 3.09, 3.1]}, "next_atom_beyond_those_A": 3.51, "Voronoi_volume_A3": 15.3, "from_the_nearest_Cu_site_A": 0.27, "Bader_charge_e": 0.45}, "emptiest_Cu_site_before_it_was_emptied": {"height_A": 0.0, "neighbours_A": {"Cu": [2.29, 2.29, 2.42, 2.42, 2.43, 2.47, 2.49, 2.5, 2.5]}, "next_atom_beyond_those_A": 3.2, "Voronoi_volume_A3": 11.4}, "nearest_atom_to_that_site_now_A": 1.99, "In_to_that_A": 2.22, "over_the_lowest_form_eV": {"r²SCAN": 0.0}}, {"form": "B", "In": {"height_A": 1.36, "neighbours_A": {"Cu": [2.61, 2.63, 2.64, 2.65, 2.71, 2.72, 2.73, 2.74, 2.89, 3.02, 3.12, 3.16, 3.23, 3.24]}, "next_atom_beyond_those_A": 3.48, "Voronoi_volume_A3": 15.4, "from_the_nearest_Cu_site_A": 0.88, "Bader_charge_e": 0.46}, "emptiest_Cu_site_before_it_was_emptied": {"height_A": 0.0, "neighbours_A": {"Cu": [2.29, 2.29, 2.42, 2.42, 2.43, 2.47, 2.49, 2.5, 2.5]}, "next_atom_beyond_those_A": 3.2, "Voronoi_volume_A3": 11.4}, "nearest_atom_to_that_site_now_A": 1.44, "In_to_that_A": 1.44, "over_the_lowest_form_eV": {"r²SCAN": 0.08}}, {"form": "C", "In": {"height_A": 0.0, "neighbours_A": {"Cu": [2.65, 2.66, 2.67, 2.68, 2.7, 2.7, 2.73, 2.73, 2.85, 2.85, 2.87, 2.87]}, "next_atom_beyond_those_A": 3.54, "Voronoi_volume_A3": 15.0, "from_the_nearest_Cu_site_A": 0.26, "Bader_charge_e": 0.42}, "emptiest_Cu_site_before_it_was_emptied": {"height_A": 0.0, "neighbours_A": {"Cu": [2.29, 2.29, 2.42, 2.42, 2.43, 2.47, 2.49, 2.5, 2.5]}, "next_atom_beyond_those_A": 3.2, "Voronoi_volume_A3": 11.4}, "nearest_atom_to_that_site_now_A": 2.09, "In_to_that_A": 2.18, "over_the_lowest_form_eV": {"r²SCAN": 0.19}}, {"form": "D", "In": {"height_A": 1.17, "neighbours_A": {"Cu": [2.65, 2.67, 2.68, 2.72, 2.76, 2.76, 2.82, 2.83, 2.86, 2.9, 3.08, 3.19, 3.21, 3.24]}, "next_atom_beyond_those_A": 3.55, "Voronoi_volume_A3": 16.2, "from_the_nearest_Cu_site_A": 0.75, "Bader_charge_e": 0.47}, "emptiest_Cu_site_before_it_was_emptied": {"height_A": 1.17, "neighbours_A": {"Cu": [2.33, 2.43, 2.43, 2.45, 2.46, 2.5, 2.54, 2.56, 2.57, 2.61, 2.64]}, "next_atom_beyond_those_A": 3.42, "Voronoi_volume_A3": 11.5}, "nearest_atom_to_that_site_now_A": 1.83, "In_to_that_A": 1.83, "over_the_lowest_form_eV": {"r²SCAN": 0.49}}, {"form": "E", "In": {"height_A": 1.05, "neighbours_A": {"Cu": [2.41, 2.51, 2.54, 2.61, 2.63, 2.66, 2.66, 2.67, 2.75, 2.87]}, "next_atom_beyond_those_A": 3.43, "Voronoi_volume_A3": 14.2, "from_the_nearest_Cu_site_A": 0.2, "Bader_charge_e": 0.39}, "emptiest_Cu_site_before_it_was_emptied": {"height_A": 0.0, "neighbours_A": {"Cu": [2.29, 2.29, 2.42, 2.42, 2.43, 2.47, 2.49, 2.5, 2.5]}, "next_atom_beyond_those_A": 3.2, "Voronoi_volume_A3": 11.4}, "nearest_atom_to_that_site_now_A": 1.89, "In_to_that_A": 2.39, "over_the_lowest_form_eV": {"r²SCAN": 0.79}}, {"form": "F", "In": {"height_A": 0.1, "neighbours_A": {"Cu": [2.51, 2.58, 2.7, 2.72, 2.72, 2.76, 2.77, 2.78, 2.78, 2.82, 2.91, 2.96]}, "next_atom_beyond_those_A": 3.51, "Voronoi_volume_A3": 15.5, "from_the_nearest_Cu_site_A": 0.2, "Bader_charge_e": 0.47}, "emptiest_Cu_site_before_it_was_emptied": {"height_A": 1.59, "neighbours_A": {"Cu": [2.45, 2.47, 2.51, 2.52, 2.53, 2.58, 2.58, 2.58, 2.62, 2.63, 2.64]}, "next_atom_beyond_those_A": 3.19, "Voronoi_volume_A3": 12.3}, "nearest_atom_to_that_site_now_A": 2.34, "In_to_that_A": 2.45, "over_the_lowest_form_eV": {"r²SCAN": 1.1}}, {"form": "G", "In": {"height_A": 1.19, "neighbours_A": {"Cu": [2.55, 2.56, 2.66, 2.7, 2.72, 2.73, 2.83, 2.87, 2.87, 2.93, 2.97, 3.05]}, "next_atom_beyond_those_A": 3.22, "Voronoi_volume_A3": 15.8, "from_the_nearest_Cu_site_A": 0.43, "Bader_charge_e": 0.46}, "emptiest_Cu_site_before_it_was_emptied": {"height_A": 0.0, "neighbours_A": {"Cu": [2.43, 2.5, 2.54, 2.54, 2.61, 2.61, 2.64, 2.64, 2.67, 2.8, 2.8, 2.89, 2.89]}, "next_atom_beyond_those_A": 3.54, "Voronoi_volume_A3": 12.8}, "nearest_atom_to_that_site_now_A": 2.26, "In_to_that_A": 2.33, "over_the_lowest_form_eV": {"r²SCAN": 1.13}}, {"form": "H", "In": {"height_A": 0.02, "neighbours_A": {"Cu": [2.52, 2.61, 2.67, 2.68, 2.71, 2.72, 2.75, 2.75, 2.76, 2.82, 2.86, 2.88, 2.88]}, "next_atom_beyond_those_A": 3.55, "Voronoi_volume_A3": 14.2, "from_the_nearest_Cu_site_A": 0.1, "Bader_charge_e": 0.44}, "emptiest_Cu_site_before_it_was_emptied": {"height_A": 3.07, "neighbours_A": {"Cu": [2.46, 2.46, 2.49, 2.5, 2.51, 2.53, 2.55, 2.56, 2.57, 2.58, 2.59]}, "next_atom_beyond_those_A": 3.11, "Voronoi_volume_A3": 11.9}, "nearest_atom_to_that_site_now_A": 2.3, "In_to_that_A": 3.76, "over_the_lowest_form_eV": {"r²SCAN": 1.26}}], "lowest_form_over_the_lowest_state_of_In_here_eV": {"r²SCAN": 0.05, "PBEsol": 0.09, "RPBE": 0.04}, "main_hops": [{"hop": 1, "between_forms": ["F", "G"], "atoms_that_move_A": [["In", 2.13]], "In_at_the_top": {"height_A": 0.59, "neighbours_A": {"Cu": [2.49, 2.55, 2.61, 2.63, 2.63, 2.79, 2.83, 2.97]}, "next_atom_beyond_those_A": 3.26, "Voronoi_volume_A3": 17.1, "Bader_charge_e": 0.51}, "top_over_its_two_ends_eV": {"r²SCAN": [0.24, 0.21]}, "top_over_the_lowest_form_eV": {"r²SCAN": 1.34}}, {"hop": 2, "between_forms": ["D", "one that isn't listed"], "atoms_that_move_A": [["Cu", 2.34]], "Cu_at_the_top": {"height_A": 0.76, "neighbours_A": {"Cu": [2.28, 2.31, 2.42, 2.51, 2.6, 2.63, 2.63], "In": [2.69]}, "next_atom_beyond_those_A": 2.91, "Voronoi_volume_A3": 13.4, "Bader_charge_e": -0.02}, "top_over_the_lowest_form_eV": {"r²SCAN": 1.36}}, {"hop": 3, "between_forms": ["one that isn't listed", "H"], "atoms_that_move_A": [["Cu", 2.2]], "Cu_at_the_top": {"height_A": 1.89, "neighbours_A": {"Cu": [2.38, 2.45, 2.49, 2.63, 2.64, 2.8, 2.81, 2.85], "In": [2.7]}, "next_atom_beyond_those_A": 3.14, "Voronoi_volume_A3": 15.0, "Bader_charge_e": 0.05}, "top_over_the_lowest_form_eV": {"r²SCAN": 1.4}}, {"hop": 4, "between_forms": ["C", "H"], "atoms_that_move_A": [["Cu", 2.36], ["Cu", 2.13]], "Cu_at_the_top": {"height_A": 2.28, "neighbours_A": {"Cu": [2.34, 2.36, 2.41, 2.42]}, "next_atom_beyond_those_A": 2.68, "Voronoi_volume_A3": 14.5, "Bader_charge_e": 0.04}, "top_over_its_two_ends_eV": {"r²SCAN": [1.22, 0.15]}, "top_over_the_lowest_form_eV": {"r²SCAN": 1.41}}, {"hop": 5, "between_forms": ["one that isn't listed", "one that isn't listed"], "atoms_that_move_A": [["Cu", 2.31], ["Cu", 2.16], ["Cu", 1.9], ["In", 1.2], ["Cu", 0.86]], "In_at_the_top": {"height_A": 0.78, "neighbours_A": {"Cu": [2.57, 2.57, 2.59, 2.61, 2.63, 2.67, 2.68, 2.72, 2.72, 2.74, 2.76, 3.01]}, "next_atom_beyond_those_A": 3.41, "Voronoi_volume_A3": 13.7, "Bader_charge_e": 0.43}, "top_over_the_lowest_form_eV": {"r²SCAN": 1.54}}, {"hop": 6, "between_forms": ["E", "D"], "atoms_that_move_A": [["Cu", 2.48], ["Cu", 2.34], ["Cu", 1.84], ["In", 1.68]], "In_at_the_top": {"height_A": 1.18, "neighbours_A": {"Cu": [2.45, 2.49, 2.55, 2.58, 2.58, 2.64, 2.68, 2.84, 2.85, 2.87, 2.96]}, "next_atom_beyond_those_A": 3.34, "Voronoi_volume_A3": 14.1, "Bader_charge_e": 0.41}, "top_over_its_two_ends_eV": {"r²SCAN": [0.77, 1.08]}, "top_over_the_lowest_form_eV": {"r²SCAN": 1.56}}], "lowest_route_along_[-111]": {"hops_in_a_repeat": 15, "repeat_A": {"[-111]": 6.19, "[2-57]": 0.0}, "highest_hop": 4, "migration_barrier_eV": {"r²SCAN": 1.41, "PBEsol": 1.47, "RPBE": 1.23}}, "lowest_route_along_[2-57]": {"hops_in_a_repeat": 16, "repeat_A": {"[-111]": 2.06, "[2-57]": 5.26}, "highest_hop": 6, "migration_barrier_eV": {"r²SCAN": 1.56, "PBEsol": 1.62, "RPBE": 1.36}}}, {"defect": "In as an interstitial, or on a site beside an interstitial Cu atom", "searched": {"PET-MAD": {"starts": 206, "forms": 61, "paths": 216}, "r²SCAN": {"forms": 25, "paths": 17, "further_tops_looked_at": 12}}, "forms": [{"form": "A", "In": {"height_A": 0.01, "neighbours_A": {"Cu": [2.61, 2.64, 2.66, 2.67, 2.7, 2.71, 2.71, 2.73, 2.73, 3.13, 3.14, 3.16, 3.17, 3.22, 3.23, 3.31]}, "next_atom_beyond_those_A": 4.04, "Voronoi_volume_A3": 15.0, "from_the_nearest_Cu_site_A": 0.05, "Bader_charge_e": 0.47}, "Cu_atom_farthest_off_a_site": {"height_A": 1.11, "neighbours_A": {"Cu": [2.23, 2.31, 2.39, 2.41, 2.42, 2.47, 2.51, 2.52, 2.57, 2.71]}, "next_atom_beyond_those_A": 3.28, "Voronoi_volume_A3": 11.3, "from_the_nearest_Cu_site_A": 1.16}, "In_to_that_A": 5.52, "host_atoms_well_off_their_sites": 2, "over_the_lowest_form_eV": {"r²SCAN": 0.0}}, {"form": "B", "In": {"height_A": 0.01, "neighbours_A": {"Cu": [2.62, 2.62, 2.66, 2.66, 2.71, 2.71, 2.72, 2.72, 2.73, 3.15, 3.15, 3.16, 3.17, 3.22, 3.24, 3.28]}, "next_atom_beyond_those_A": 4.02, "Voronoi_volume_A3": 15.1, "from_the_nearest_Cu_site_A": 0.06, "Bader_charge_e": 0.48}, "Cu_atom_farthest_off_a_site": {"height_A": 1.12, "neighbours_A": {"Cu": [2.23, 2.31, 2.4, 2.41, 2.43, 2.45, 2.5, 2.52, 2.56, 2.72]}, "next_atom_beyond_those_A": 3.28, "Voronoi_volume_A3": 11.3, "from_the_nearest_Cu_site_A": 1.16}, "In_to_that_A": 5.96, "host_atoms_well_off_their_sites": 2, "over_the_lowest_form_eV": {"r²SCAN": 0.02}}, {"form": "C", "In": {"height_A": 1.26, "neighbours_A": {"Cu": [2.53, 2.62, 2.63, 2.7, 2.73, 2.73, 2.77, 2.81, 2.82, 2.88, 2.95, 2.97, 3.04, 3.22]}, "next_atom_beyond_those_A": 3.55, "Voronoi_volume_A3": 14.7, "from_the_nearest_Cu_site_A": 0.37, "Bader_charge_e": 0.45}, "Cu_atom_farthest_off_a_site": {"height_A": 1.14, "neighbours_A": {"Cu": [2.24, 2.3, 2.39, 2.39, 2.44, 2.46, 2.47, 2.51, 2.52]}, "next_atom_beyond_those_A": 2.88, "Voronoi_volume_A3": 11.2, "from_the_nearest_Cu_site_A": 1.19}, "In_to_that_A": 4.36, "host_atoms_well_off_their_sites": 2, "over_the_lowest_form_eV": {"r²SCAN": 0.22}}, {"form": "D", "In": {"height_A": 1.09, "neighbours_A": {"Cu": [2.46, 2.58, 2.6, 2.6, 2.63, 2.64, 2.64, 2.64, 2.66, 2.7, 2.75]}, "next_atom_beyond_those_A": 3.22, "Voronoi_volume_A3": 13.5, "from_the_nearest_Cu_site_A": 0.11, "Bader_charge_e": 0.43}, "Cu_atom_farthest_off_a_site": {"height_A": 1.13, "neighbours_A": {"Cu": [2.24, 2.31, 2.37, 2.39, 2.46, 2.48, 2.55, 2.57, 2.75], "In": [2.64]}, "next_atom_beyond_those_A": 3.14, "Voronoi_volume_A3": 11.6, "from_the_nearest_Cu_site_A": 1.2}, "In_to_that_A": 2.64, "host_atoms_well_off_their_sites": 2, "over_the_lowest_form_eV": {"r²SCAN": 0.81}}, {"form": "E", "In": {"height_A": 1.2, "neighbours_A": {"Cu": [2.55, 2.64, 2.7, 2.72, 2.77, 2.78, 2.83, 2.86, 2.93, 2.97, 2.99, 3.01, 3.16, 3.17]}, "next_atom_beyond_those_A": 3.6, "Voronoi_volume_A3": 16.1, "from_the_nearest_Cu_site_A": 0.51, "Bader_charge_e": 0.5}, "Cu_atom_farthest_off_a_site": {"height_A": 1.16, "neighbours_A": {"Cu": [2.24, 2.29, 2.31, 2.38, 2.41, 2.43, 2.57, 2.6, 2.91], "In": [2.55]}, "next_atom_beyond_those_A": 3.5, "Voronoi_volume_A3": 11.3, "from_the_nearest_Cu_site_A": 1.31}, "In_to_that_A": 2.55, "host_atoms_well_off_their_sites": 4, "over_the_lowest_form_eV": {"r²SCAN": 0.96}}], "lowest_form_over_the_lowest_state_of_In_here_eV": {"r²SCAN": 0.1, "PBEsol": 0.12, "RPBE": 0.11}, "main_hops": [{"hop": 1, "between_forms": ["D", "E"], "atoms_that_move_A": [["Cu", 2.25], ["Cu", 2.17], ["In", 2.02], ["Cu", 1.05]], "In_at_the_top": {"height_A": 1.01, "neighbours_A": {"Cu": [2.53, 2.55, 2.61, 2.63, 2.63, 2.64, 2.82, 2.84, 2.85, 3.02, 3.11, 3.13, 3.16]}, "next_atom_beyond_those_A": 3.37, "Voronoi_volume_A3": 15.0, "Bader_charge_e": 0.49}, "top_over_its_two_ends_eV": {"r²SCAN": [0.82, 0.67]}, "top_over_the_lowest_form_eV": {"r²SCAN": 1.63}}, {"hop": 2, "between_forms": ["E", "C"], "atoms_that_move_A": [["Cu", 2.47], ["Cu", 2.42]], "Cu_at_the_top": {"height_A": 1.69, "neighbours_A": {"Cu": [2.31, 2.33, 2.37, 2.41, 2.63, 2.64, 2.83, 2.93], "In": [2.71]}, "next_atom_beyond_those_A": 3.28, "Voronoi_volume_A3": 14.1, "Bader_charge_e": 0.01}, "top_over_its_two_ends_eV": {"r²SCAN": [0.81, 1.56]}, "top_over_the_lowest_form_eV": {"r²SCAN": 1.77}}], "lowest_route_along_[-111]": {"hops_in_a_repeat": 12, "repeat_A": {"[-111]": 4.13, "[2-57]": 5.26}, "highest_hop": 2, "migration_barrier_eV": {"r²SCAN": 1.77, "PBEsol": 1.87, "RPBE": 1.55}}, "lowest_route_along_[2-57]": {"hops_in_a_repeat": 12, "repeat_A": {"[-111]": 4.13, "[2-57]": 5.26}, "highest_hop": 2, "migration_barrier_eV": {"r²SCAN": 1.77, "PBEsol": 1.87, "RPBE": 1.55}}}], "result": {"in the perfect crystal": {"carried_in_r²SCAN_by": "In in place of Cu, with one Cu vacancy", "activation_energy_eV": {"r²SCAN": 1.69, "PBEsol": 1.79, "RPBE": 1.46}}, "along [-111]": {"carried_in_r²SCAN_by": "In in place of Cu, with one Cu vacancy", "activation_energy_eV": {"r²SCAN": 1.46, "PBEsol": 1.55, "RPBE": 1.27}}, "along [2-57]": {"carried_in_r²SCAN_by": "In in place of Cu, with one Cu vacancy", "activation_energy_eV": {"r²SCAN": 1.61, "PBEsol": 1.71, "RPBE": 1.4}}, "segregation_energy_eV_negative_if_bound": {"r²SCAN": -0.92, "PBEsol": -0.94, "RPBE": -0.78}, "easiest_top_over_the_lowest_state_in_the_perfect_crystal_eV": {"r²SCAN": 0.54, "PBEsol": 0.62, "RPBE": 0.48}, "easiest_direction_less_the_perfect_crystal_eV": {"r²SCAN": -0.23, "PBEsol": -0.24, "RPBE": -0.2}, "agreement": "The methods agree on the sign. In r²SCAN, PBEsol and RPBE the activation energy is lower along the boundary. They span 0.04 eV, or 17% of the largest.", "with_the_segregation_energy_counted": {"about": "That difference plus the segregation energy is the change in the activation energy of the flux of In, while it's dilute and in equilibrium with the perfect crystal. A strongly bound one soon fills its sites, and then gains less.", "easiest_direction_less_the_perfect_crystal_eV": {"r²SCAN": -1.15, "PBEsol": -1.18, "RPBE": -0.98}, "agreement": "The methods agree on the sign. In r²SCAN, PBEsol and RPBE that flux has a lower activation energy along the boundary. They span 0.20 eV, or 17% of the largest."}, "log10_rates": {"about": "The common logarithm of (kT/h) exp(−E/kT), per second, with that activation energy as E. The prefactor is assumed, and entropies and correlation are left out, so it may be off by a few powers of ten.", "at_100_C": {"easiest direction": {"r²SCAN": -6.8, "PBEsol": -8.0, "RPBE": -4.3, "spread": 3.7}, "perfect crystal": {"r²SCAN": -9.9, "PBEsol": -11.3, "RPBE": -6.8, "spread": 4.5}}, "at_400_C": {"easiest direction": {"r²SCAN": 2.2, "PBEsol": 1.5, "RPBE": 3.6, "spread": 2.1}, "perfect crystal": {"r²SCAN": 0.5, "PBEsol": -0.3, "RPBE": 2.2, "spread": 2.5}}}}, "structures": {"of": "In in place of Cu, with one Cu vacancy, at the boundary, relaxed in r²SCAN", "cell_A": [[8.2576, 5.2632, 0.0], [-2.0644, 10.5264, 0.0], [0.0, 0.0, 24.3957]], "boundary_at_z_A": 12.2, "symbols": "Cu Cu Cu Cu Cu Cu Cu Cu Cu Cu Cu Cu Cu Cu Cu Cu Cu Cu Cu Cu Cu Cu Cu Cu Cu Cu Cu Cu Cu Cu Cu Cu Cu Cu Cu Cu Cu Cu Cu Cu Cu Cu Cu Cu Cu Cu Cu Cu Cu Cu Cu Cu Cu Cu Cu Cu Cu Cu Cu Cu Cu Cu Cu Cu Cu Cu Cu Cu Cu Cu Cu Cu Cu Cu Cu Cu Cu Cu Cu Cu Cu Cu Cu Cu Cu Cu Cu Cu Cu Cu Cu Cu Cu Cu Cu Cu Cu Cu Cu Cu Cu Cu Cu Cu Cu Cu Cu Cu Cu Cu Cu Cu Cu Cu Cu Cu Cu Cu Cu Cu Cu Cu Cu Cu Cu Cu Cu Cu Cu Cu Cu Cu Cu Cu Cu Cu Cu Cu Cu Cu Cu Cu Cu Cu Cu Cu Cu Cu Cu Cu Cu Cu Cu Cu Cu Cu Cu Cu Cu Cu Cu Cu Cu Cu Cu Cu Cu Cu Cu Cu Cu Cu Cu Cu Cu Cu Cu Cu Cu Cu Cu Cu Cu Cu Cu Cu Cu Cu Cu Cu Cu Cu Cu Cu Cu Cu Cu Cu Cu Cu Cu Cu In", "lowest_form_A": [[6.18, 1.46, 0.0], [4.1, 2.84, 0.0], [1.8, 4.2, 0.0], [1.98, 0.0, 0.0], [4.14, 0.5, 1.17], [2.09, 2.03, 1.32], [6.15, 3.35, 1.59], [6.15, 3.35, 22.8], [2.09, 2.03, 23.08], [4.14, 0.5, 23.23], [8.25, 6.72, 0.0], [6.16, 8.1, 0.0], [3.86, 9.46, 0.0], [4.05, 5.27, 0.0], [6.21, 5.77, 1.17], [4.15, 7.3, 1.32], [8.21, 8.61, 1.59], [8.21, 8.61, 22.8], [4.15, 7.3, 23.08], [6.21, 5.77, 23.23], [10.31, 11.99, 0.0], [8.23, 13.37, 0.0], [5.92, 14.73, 0.0], [6.11, 10.53, 0.0], [8.27, 11.03, 1.17], [6.22, 12.56, 1.32], [10.28, 13.88, 1.59], [10.28, 13.88, 22.8], [6.22, 12.56, 23.08], [8.27, 11.03, 23.23], [4.13, 4.7, 2.21], [6.24, 0.9, 2.4], [4.14, 2.33, 2.77], [2.03, 3.76, 3.08], [6.21, 5.15, 3.52], [2.08, 1.34, 3.82], [6.19, 2.73, 4.15], [4.11, 4.13, 4.57], [6.2, 0.3, 4.87], [4.14, 1.72, 5.25], [2.05, 3.14, 5.57], [6.19, 4.54, 5.94], [2.07, 0.73, 6.29], [6.19, 2.11, 6.64], [4.11, 3.52, 7.0], [2.04, 4.97, 7.34], [4.14, 1.11, 7.73], [2.05, 2.54, 8.06], [6.16, 3.91, 8.39], [2.07, 0.14, 8.73], [6.2, 1.49, 9.15], [4.09, 2.89, 9.48], [2.0, 4.37, 9.8], [4.14, 0.54, 10.28], [2.06, 1.93, 10.61], [6.14, 3.29, 10.85], [4.08, 4.77, 11.03], [6.24, 5.28, 12.2], [2.03, 3.86, 12.2], [4.03, 2.43, 12.2], [4.08, 4.77, 13.37], [6.14, 3.28, 13.54], [2.06, 1.93, 13.79], [4.15, 0.54, 14.11], [2.0, 4.37, 14.6], [4.09, 2.89, 14.92], [6.2, 1.49, 15.25], [2.07, 0.14, 15.66], [6.16, 3.91, 16.0], [2.05, 2.54, 16.34], [4.14, 1.11, 16.67], [2.04, 4.97, 17.06], [4.11, 3.52, 17.4], [6.19, 2.11, 17.75], [2.07, 0.73, 18.1], [6.19, 4.54, 18.45], [2.05, 3.14, 18.82], [4.14, 1.72, 19.15], [6.2, 0.31, 19.53], [4.11, 4.13, 19.82], [6.19, 2.73, 20.25], [2.08, 1.34, 20.58], [6.21, 5.15, 20.88], [2.03, 3.76, 21.32], [4.14, 2.33, 21.63], [6.24, 0.9, 22.0], [4.13, 4.7, 22.18], [6.2, 9.97, 2.21], [8.31, 6.17, 2.4], [6.2, 7.6, 2.75], [4.09, 9.02, 3.07], [8.27, 10.42, 3.52], [4.14, 6.6, 3.8], [8.25, 8.0, 4.14], [6.18, 9.4, 4.57], [8.27, 5.57, 4.87], [6.2, 6.98, 5.21], [4.11, 8.4, 5.56], [8.25, 9.82, 5.94], [4.12, 5.98, 6.26], [8.26, 7.39, 6.62], [6.18, 8.8, 6.98], [4.11, 10.21, 7.34], [6.2, 6.38, 7.62], [4.12, 7.79, 8.04], [8.23, 9.19, 8.39], [4.1, 5.36, 8.68], [8.28, 6.78, 9.12], [6.18, 8.18, 9.43], [4.08, 9.6, 9.8], [6.18, 5.81, 9.98], [4.15, 7.16, 10.55], [8.21, 8.51, 10.88], [6.18, 10.0, 11.02], [8.31, 10.56, 12.2], [4.12, 8.91, 12.2], [6.24, 7.68, 12.2], [8.5, 6.34, 12.19], [6.18, 10.0, 13.37], [8.22, 8.51, 13.52], [4.16, 7.16, 13.84], [6.18, 5.81, 14.42], [4.08, 9.6, 14.6], [6.18, 8.18, 14.97], [8.28, 6.77, 15.27], [4.1, 5.36, 15.72], [8.23, 9.19, 16.01], [4.12, 7.79, 16.35], [6.2, 6.38, 16.77], [4.11, 10.21, 17.06], [6.18, 8.8, 17.42], [8.26, 7.39, 17.77], [4.12, 5.98, 18.14], [8.25, 9.82, 18.46], [4.11, 8.4, 18.83], [6.2, 6.98, 19.19], [8.27, 5.57, 19.52], [6.18, 9.4, 19.83], [8.26, 8.0, 20.26], [4.14, 6.6, 20.59], [8.27, 10.42, 20.88], [4.09, 9.02, 21.33], [6.2, 7.6, 21.64], [8.31, 6.17, 22.0], [6.2, 9.97, 22.18], [8.26, 15.24, 2.22], [10.37, 11.43, 2.4], [8.27, 12.87, 2.76], [6.16, 14.28, 3.08], [10.34, 15.68, 3.53], [6.21, 11.87, 3.81], [10.32, 13.26, 4.14], [8.24, 14.67, 4.58], [10.33, 10.84, 4.87], [8.27, 12.26, 5.22], [6.18, 13.66, 5.58], [10.32, 15.08, 5.96], [6.19, 11.25, 6.26], [10.32, 12.67, 6.64], [8.25, 14.08, 7.01], [6.19, 15.49, 7.35], [8.26, 11.67, 7.64], [6.18, 13.06, 8.07], [10.3, 14.49, 8.45], [6.17, 10.64, 8.68], [10.34, 12.06, 9.15], [8.25, 13.47, 9.47], [6.14, 14.9, 9.8], [8.24, 11.09, 9.98], [6.24, 12.45, 10.59], [10.28, 13.84, 10.93], [8.22, 15.3, 11.05], [6.18, 14.35, 12.2], [8.27, 12.98, 12.2], [10.58, 11.65, 12.21], [8.22, 15.3, 13.35], [10.28, 13.84, 13.47], [6.24, 12.45, 13.81], [8.24, 11.09, 14.42], [6.14, 14.9, 14.6], [8.25, 13.47, 14.93], [10.34, 12.06, 15.25], [6.17, 10.64, 15.72], [10.3, 14.49, 15.94], [6.18, 13.06, 16.32], [8.26, 11.67, 16.76], [6.19, 15.49, 17.05], [8.25, 14.08, 17.38], [10.32, 12.67, 17.75], [6.19, 11.25, 18.13], [10.32, 15.08, 18.43], [6.18, 13.66, 18.81], [8.27, 12.26, 19.17], [10.33, 10.84, 19.53], [8.25, 14.67, 19.81], [10.32, 13.26, 20.25], [6.21, 11.87, 20.59], [10.34, 15.68, 20.87], [6.16, 14.28, 21.32], [8.27, 12.87, 21.64], [10.37, 11.43, 22.0], [8.26, 15.24, 22.17], [6.21, 0.95, 12.19]], "top_of_the_easiest_route_A": [[6.18, 1.46, 0.0], [4.1, 2.84, 0.0], [1.8, 4.2, 0.0], [1.98, 0.0, 0.0], [4.14, 0.5, 1.17], [2.09, 2.03, 1.32], [6.15, 3.35, 1.59], [6.15, 3.35, 22.8], [2.09, 2.03, 23.08], [4.14, 0.5, 23.23], [8.25, 6.72, 0.0], [6.16, 8.1, 0.0], [3.86, 9.46, 0.0], [4.05, 5.27, 0.0], [6.21, 5.77, 1.17], [4.15, 7.3, 1.32], [8.21, 8.61, 1.59], [8.21, 8.61, 22.8], [4.15, 7.3, 23.08], [6.21, 5.77, 23.23], [10.31, 11.99, 0.0], [8.23, 13.37, 0.0], [5.92, 14.73, 0.0], [6.11, 10.53, 0.0], [8.27, 11.03, 1.17], [6.22, 12.56, 1.32], [10.28, 13.88, 1.59], [10.28, 13.88, 22.8], [6.22, 12.56, 23.08], [8.27, 11.03, 23.23], [4.12, 4.7, 2.22], [6.24, 0.91, 2.39], [4.13, 2.34, 2.76], [2.02, 3.76, 3.08], [6.2, 5.16, 3.53], [2.07, 1.34, 3.81], [6.18, 2.75, 4.15], [4.1, 4.14, 4.58], [6.18, 0.32, 4.86], [4.11, 1.73, 5.22], [2.03, 3.13, 5.6], [6.17, 4.57, 5.98], [2.02, 0.72, 6.29], [6.16, 2.16, 6.63], [4.1, 3.55, 7.01], [2.03, 4.95, 7.34], [4.08, 1.12, 7.62], [1.99, 2.51, 8.11], [6.17, 4.0, 8.51], [1.98, 0.12, 8.72], [6.2, 1.5, 9.05], [4.1, 2.9, 9.43], [2.04, 4.35, 9.8], [4.12, 0.54, 9.96], [2.16, 1.86, 10.64], [6.16, 3.03, 10.89], [4.17, 4.72, 10.99], [2.13, 3.76, 12.18], [4.2, 2.4, 12.26], [6.48, 1.0, 12.38], [4.19, 4.75, 13.32], [6.23, 3.23, 13.54], [2.17, 1.87, 13.8], [4.19, 0.54, 14.4], [2.1, 4.36, 14.58], [4.17, 2.91, 14.95], [6.28, 1.48, 15.28], [2.1, 0.09, 15.72], [6.22, 3.91, 16.0], [2.1, 2.52, 16.33], [4.18, 1.11, 16.76], [2.1, 4.94, 17.07], [4.15, 3.52, 17.41], [6.23, 2.11, 17.77], [2.1, 0.71, 18.13], [6.22, 4.53, 18.46], [2.08, 3.12, 18.82], [4.16, 1.71, 19.18], [6.23, 0.3, 19.54], [4.14, 4.13, 19.83], [6.21, 2.72, 20.26], [2.1, 1.33, 20.59], [6.22, 5.14, 20.88], [2.04, 3.75, 21.32], [4.15, 2.34, 21.64], [6.25, 0.9, 22.01], [4.14, 4.7, 22.18], [6.19, 9.97, 2.21], [8.3, 6.17, 2.4], [6.19, 7.6, 2.75], [4.08, 9.03, 3.06], [8.26, 10.42, 3.51], [4.13, 6.6, 3.8], [8.24, 8.0, 4.14], [6.16, 9.42, 4.55], [8.24, 5.58, 4.89], [6.18, 7.0, 5.21], [4.09, 8.41, 5.54], [8.23, 9.82, 5.92], [4.09, 5.99, 6.26], [8.22, 7.39, 6.64], [6.15, 8.83, 6.94], [4.08, 10.23, 7.31], [6.16, 6.43, 7.65], [4.08, 7.81, 8.01], [8.22, 9.18, 8.35], [4.13, 5.39, 8.68], [6.94, 6.15, 9.92], [6.12, 8.29, 9.34], [4.04, 9.64, 9.79], [6.37, 5.09, 12.0], [4.17, 7.14, 10.48], [8.3, 8.38, 10.7], [6.17, 10.03, 11.02], [8.38, 10.4, 12.14], [4.09, 9.04, 12.19], [8.63, 6.24, 12.22], [6.24, 10.03, 13.38], [8.35, 8.49, 13.58], [4.13, 7.15, 13.88], [6.25, 5.76, 14.32], [4.13, 9.6, 14.59], [6.23, 8.16, 14.99], [8.33, 6.73, 15.28], [4.16, 5.35, 15.7], [8.29, 9.18, 16.01], [4.16, 7.78, 16.36], [6.24, 6.35, 16.73], [4.16, 10.2, 17.07], [6.22, 8.78, 17.42], [8.3, 7.37, 17.76], [4.16, 5.97, 18.13], [8.28, 9.79, 18.46], [4.14, 8.39, 18.84], [6.23, 6.97, 19.17], [8.29, 5.56, 19.54], [6.2, 9.39, 19.84], [8.28, 7.98, 20.26], [4.16, 6.59, 20.59], [8.29, 10.41, 20.88], [4.11, 9.02, 21.33], [6.21, 7.59, 21.64], [8.32, 6.16, 22.01], [6.2, 9.96, 22.18], [8.25, 15.24, 2.21], [10.36, 11.42, 2.39], [8.26, 12.87, 2.74], [6.15, 14.3, 3.07], [10.32, 15.68, 3.51], [6.2, 11.88, 3.8], [10.3, 13.26, 4.12], [8.22, 14.68, 4.56], [10.31, 10.83, 4.86], [8.24, 12.27, 5.2], [6.15, 13.69, 5.58], [10.29, 15.08, 5.92], [6.16, 11.27, 6.24], [10.29, 12.66, 6.6], [8.2, 14.09, 6.99], [6.13, 15.53, 7.41], [8.25, 11.66, 7.61], [6.16, 13.07, 8.04], [10.27, 14.45, 8.38], [6.16, 10.67, 8.65], [10.34, 12.02, 9.09], [8.25, 13.41, 9.43], [6.19, 14.74, 9.85], [8.26, 11.04, 9.95], [6.24, 12.37, 10.6], [10.3, 13.72, 10.86], [8.27, 15.22, 11.04], [10.4, 15.77, 12.18], [6.27, 14.23, 12.22], [8.32, 12.84, 12.2], [10.64, 11.55, 12.16], [8.29, 15.24, 13.38], [10.3, 13.72, 13.52], [6.29, 12.42, 13.86], [8.33, 11.06, 14.36], [6.2, 14.86, 14.61], [8.28, 13.42, 14.98], [10.38, 12.01, 15.31], [6.23, 10.62, 15.73], [10.35, 14.44, 16.01], [6.23, 13.04, 16.37], [8.31, 11.63, 16.76], [6.22, 15.46, 17.07], [8.28, 14.05, 17.42], [10.36, 12.64, 17.78], [6.23, 11.23, 18.15], [10.35, 15.06, 18.46], [6.21, 13.65, 18.84], [8.29, 12.24, 19.19], [10.36, 10.82, 19.54], [8.27, 14.66, 19.83], [10.34, 13.25, 20.27], [6.23, 11.86, 20.6], [10.35, 15.67, 20.88], [6.17, 14.28, 21.33], [8.28, 12.86, 21.64], [10.38, 11.42, 22.01], [8.27, 15.23, 22.18], [6.24, 7.6, 12.21]]}, "notes_on_the_results": {"doubts": ["For In in place of Cu, with one Cu vacancy, at the boundary: its highest hop along [2-57] moves 4 atoms at once, by 8.3 Å in all, in a cell only 9.8 Å wide, so its barrier may depend on that width."]}, "run_times": ["search for forms and paths on the learned potential PET-MAD, 33 runs (107 to 205 atoms): 2 to 5,518 s each on 8 vCPUs (AMD EPYC, AMD EPYC 9755).", "search for forms and paths on the learned potential PET-MAD, 4 runs (203 to 205 atoms): 93 to 6,318 s each on 16 vCPUs (AMD EPYC 9755, Intel Xeon 6975P-C).", "force constants on the learned potential PET-MAD, from which DFT's optimiser starts, 33 runs (203 to 205 atoms): 91 to 689 s each on 8 vCPUs (AMD EPYC 9755).", "r²SCAN relaxations of forms, paths and saddles in the DFT code, 42 runs (203 to 205 atoms): 9 to 116 s each on one H100.", "r²SCAN single point, with a search for lower electronic states, in the DFT code, 23 runs (107 to 205 atoms): 34 to 56 s each on one H100.", "PBEsol stresses of the perfect crystal, for its lattice, in the DFT code (1 atoms): 4 s on 16 vCPUs (AMD EPYC).", "PBEsol single point, with a search for lower electronic states, in the DFT code, 9 runs (203 to 205 atoms): 29 to 40 s each on one H100.", "RPBE stresses of the perfect crystal, for its lattice, in the DFT code (1 atoms): 5 s on 16 vCPUs (AMD EPYC).", "RPBE single point, with a search for lower electronic states, in the DFT code, 9 runs (203 to 205 atoms): 31 to 34 s each on one H100.", "r²SCAN single point, with a search for lower electronic states, in the DFT code, 5 runs (107 to 204 atoms): 30 to 58 s each on one H200.", "PBEsol single point, with a search for lower electronic states, in the DFT code (204 atoms): 28 s on one H200.", "RPBE single point, with a search for lower electronic states, in the DFT code (204 atoms): 30 s on one H200.", "r²SCAN relaxations of forms, paths and saddles in the DFT code, 5 runs (107 to 108 atoms): 109 to 259 s each on 8 vCPUs (AMD EPYC).", "PBEsol single point, with a search for lower electronic states, in the DFT code, 4 runs (107 to 108 atoms): 311 to 441 s each on 8 vCPUs (AMD EPYC).", "RPBE single point, with a search for lower electronic states, in the DFT code, 4 runs (107 to 108 atoms): 323 to 346 s each on 8 vCPUs (AMD EPYC).", "r²SCAN single point, with a search for lower electronic states, in the DFT code (108 atoms): 371 s on 16 vCPUs (AMD EPYC)."]}